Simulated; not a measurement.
{"formula": "GdOF", "space_group": "R-3m", "property": "surface energy and band edges", "of": {"face": "(1 0 -1 1)", "termination": "F, with Gd at 1.28 Å beneath it as cut"}, "method": {"name": "r²SCAN on a slab, with HSE06 for the band edges that are marked so", "program": "dft", "known_error": "Magnets with a gap are untested, and on ten faces of other crystals ionisation energies were on average 0.8 eV too low in r²SCAN and 0.4 eV off in HSE06, and up to 1.7 and 1.1 too low."}, "notes": ["The slab was started in the crystal's magnetic order, and no other was tried at the face.", "The band edges are the crystal's own, and leave out the face's states in the gap.", "The moments are sizes, for each element's outermost atoms, however deep those lie. Each is within a sphere whose radius is about 0.4 of its atom's shortest bond, so a change in that bond at the face changes the value by that alone.", "The cut isn't flat, but goes round some atoms.", "The cut breaks 15.9 Gd–F (2.47 Å) and 7.9 Gd–O (2.30 Å) bonds per nm², for the two new faces together.", "The slab's atoms weren't shaken in DFT, so any distortion that orders the orbitals at the face may have been missed. In our tests with a U on six faces whose ions have a choice of orbitals, shaking lowered two surface energies, by 12 and 23%.", "The slab is bare and stoichiometric. A learned potential (PET-OMat, with Tb for Gd) chose its cut and starting positions, from which r²SCAN relaxed it, with its middle held. A reconstruction may have been missed.", "The remaining notes are on the crystal's structure and ground state.", "The gap in r²SCAN is typically 20 to 30% too narrow, by our tests.", "r²SCAN can choose the wrong magnetic order, or give one to a crystal that really has none."], "structure": {"cell": {"a": 3.861, "c": 19.27}, "sites": [["Gd", "6c", 0, 0, 0.2415], ["O", "6c", 0, 0, 0.1218], ["F", "6c", 0, 0, 0.3699]], "relaxed_in": "r²SCAN", "starting_structure": "a calculated one from the Materials Project", "slab": {"atoms": 36, "thickness_A": 19.8, "surface_cell": {"a": 3.86, "b": 6.8, "gamma": 106.5}}}, "values": {"surface_energy_J_per_m2": 1.05, "ionisation_energy_eV": 7.32, "electron_affinity_eV": 2.45, "ionisation_energy_hse06_eV": 8.07, "electron_affinity_hse06_eV": 1.69, "gap_at_face_eV": 4.68, "filled_surface_states_above_valence_top_eV": 0.2, "tensile_surface_stress_averaged_over_directions_N_per_m": 1.2, "outer_atoms_move_out_from_slab_middle_A": {"F": 0.02}, "moment_within_spheres_of_topmost_atoms_μB": {"Gd": 6.8}, "their_moment_within_spheres_in_the_crystal_μB": {"Gd": 6.87}}, "ground_state": {"method": "r²SCAN", "program": "dft", "energy_above_hull_meV_per_atom": 0, "magnetic_order": "antiferromagnetic"}, "run_times": {"this_property": ["The learned potential PET-OMat, first guess at the structure, which DFT may not use (6 atoms): 8 s on 4 vCPUs (AMD EPYC).", "The learned potential PET-OMat, screening and relaxations of candidate slabs, 3 runs (at most 96 atoms): from 37 s (1 face) to 2.6 min (13 faces) on 16 vCPUs (AMD EPYC), summing to 4.2 min.", "r²SCAN relaxation in a fixed cell (12 atoms, 25 k-points, spin-polarised, cell with vacuum, 4 steps): 26 s on 4 vCPUs (AMD EPYC).", "r²SCAN relaxation in a fixed cell, 5 runs (spin-polarised, cell with vacuum): from 14 s (18 atoms, 25 k-points, 3 steps) to 61 s (36 atoms, 15 k-points, 5 steps) on 16 vCPUs (AMD EPYC), summing to 3.3 min.", "r²SCAN single point, 8 runs (spin-polarised): from 16 s (6 atoms, 144 k-points) to 55 s (24 atoms, 8 k-points, cell with vacuum) on 4 vCPUs (AMD EPYC), summing to 3.7 min.", "r²SCAN single point, 4 runs (18 k-points, spin-polarised, cell with vacuum): from 20 s (24 atoms) to 53 s (36 atoms) on 16 vCPUs (AMD EPYC), summing to 2.3 min.", "r²SCAN single point with band energies, 3 runs (spin-polarised, cell with vacuum): from 18 s (18 atoms, 36 k-points, bands at 16 k-points) to 1.8 min (36 atoms, 18 k-points, bands at 32 k-points) on 16 vCPUs (AMD EPYC), summing to 2.9 min.", "r²SCAN single point with band energies, 2 runs (6 atoms, bands at 1 k-point, spin-polarised): 8 s (64 k-points) and 9 s (108 k-points) on 4 vCPUs (AMD EPYC).", "HSE06 single point with band energies (6 atoms, 64 k-points, bands at 2 k-points, spin-polarised): 18 s on 16 vCPUs (AMD EPYC).", "HSE06 single point, 3 runs (spin-polarised, cell with vacuum): from 41 s (12 atoms, 16 k-points) to 96 s (24 atoms, 8 k-points) on 16 vCPUs (AMD EPYC), summing to 3.8 min.", "Together these used 4.8 vCPU-hours.", "These runs were for 3 cuts of its faces together."]}}